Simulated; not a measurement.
{"formula": "Y2NCl3", "space_group": "Pbcn", "property": "spin–orbit splittings at the band edges", "method": {"name": "r²SCAN with spin–orbit coupling", "program": "dft", "known_error": "In our tests on 11 semiconductors with no atom heavier than tellurium, r²SCAN's split-off energies were typically 5% under the measured ones (in Carrier and Wei, arXiv:cond-mat/0403409), while its gaps are usually too narrow, and its spin splittings have had only one test against measurement (Sakano et al., arXiv:1205.3005)."}, "notes": ["The bands, and so the gap, were made self-consistent with spin–orbit coupling, with no atom moved.", "The crystal has an inversion, which with time reversal keeps every level twofold, so no band's spins are split.", "Coordinates of k are in the reciprocal axes of the conventional cell.", "The remaining notes are on the crystal's structure and ground state.", "The gap of a halide in r²SCAN is typically 25 to 35% too narrow, by our tests."], "structure": {"cell": {"a": 12.832, "b": 6.686, "c": 6.115}, "sites": [["Y", "8d", 0.0915, 0.1706, 0.0086], ["N", "4c", 0, 0.9869, 0.25], ["Cl", "4c", 0, 0.4922, 0.25], ["Cl", "8d", 0.2236, 0.1345, 0.3865]], "relaxed_in": "r²SCAN", "starting_structure": "a calculated one from the Materials Cloud three-dimensional crystals database, as copied in the data set Massive Atomic Diversity"}, "values": {"r²SCAN_gap_without_the_coupling_eV": 4.09, "r²SCAN_gap_with_the_coupling_eV": 4.09, "valence_top_at": "near k = (0, 0.29, 0)", "conduction_bottom_at": "Γ", "valence_spin_splitting_meV": 0, "valence_spin_splitting_coefficient_α_eV_Å": 0, "conduction_spin_splitting_meV": 0, "conduction_spin_splitting_coefficient_α_eV_Å": 0}, "ground_state": {"method": "r²SCAN", "program": "dft", "energy_above_hull_meV_per_atom": 0, "magnetic_order": "none"}, "notes_on_the_results": {"notes": ["Without the coupling, neither edge is a threefold level that lies clear of the other bands, so no split-off energy is given."]}, "run_times": {"this_property": ["r²SCAN+SOC single point with band energies (24 atoms, 18 k-points, with a search for the band edges over many further k-points): 28 s on 16 vCPUs (AMD EPYC)."]}}